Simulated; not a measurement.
{"formula": "Sr6GaN5", "space_group": "P6_3/mcm", "property": "core-level binding energy in X-ray photoemission", "of": {"line": "N 1s"}, "method": {"name": "HSE06 without the valence electrons' spin–orbit coupling, with a core electron taken out of one atom in a supercell of 72 atoms, and the valence electrons relaxed (ΔSCF)", "program": "dft", "known_error": "In our tests without moments, this calculation in HSE06 missed 25 measured lines of B to Ti by 0.45 eV on average, mostly on the low side."}, "notes": ["The hole leaves the supercell charged. The DFT code adds 0.33 eV for its periodic images, with the electrons' permittivity of 4.9 to 5.6 that it gives in r²SCAN.", "Counted from the valence band's top, an energy tells as much of that top as of the atom's charge, and a spectrum that is counted from the Fermi level would lie higher.", "The sites of N are numbered as the structure lists them, and a value without a site is the mean over its atoms.", "The energies are the calculation's own, with no measured line to set their scale. In the supercell, the DFT code's search for a lower state of the electrons was off. Satellites, vibrations and surfaces are left out."], "structure": {"cell": {"a": 6.671, "c": 12.989}, "sites": [["Sr", "12k", 0.4077, 0, 0.1241], ["Ga", "2a", 0, 0, 0.25], ["N", "4d", "1/3", "2/3", 0], ["N", "6g", 0.7161, 0, 0.25]], "relaxed_in": "r²SCAN", "starting_structure": "a measured one from the Crystallography Open Database"}, "values": {"binding_energy_from_the_valence_band_top_eV": 393.65, "binding_energy_from_the_valence_band_top_by_site_eV": {"N1": 392.99, "N2": 394.09}, "counted_from": "the valence band's top"}, "ground_state": {"method": "r²SCAN", "program": "dft", "energy_above_hull_meV_per_atom": 0, "magnetic_order": "none"}, "notes_on_the_results": {"notes": ["The same calculation in plain r²SCAN gives a mean of 394.69 eV. Part of that difference is the core's own, and alike in all of the element's crystals.", "The remaining notes are on the crystal's structure and ground state.", "At its size, the gap in r²SCAN is typically 20 to 40% too narrow, by our tests, and can be under half the real one."]}, "run_times": {"this_property": ["HSE06 single point (24 atoms, 24 k-points): 32 s on 16 vCPUs (AMD EPYC).", "r²SCAN DFPT permittivity and Born charges with their ground state (24 atoms, 81 k-points, 192-point k-mesh for the density and further k-points of its own for the field's response): 82 s on 16 vCPUs (AMD EPYC).", "pydefect, image-charge correction: 2 s on 4 vCPUs (AMD EPYC).", "HSE06 ΔSCF core-level binding energy from a ground state and a spin-polarised core-hole run, 2 runs (72 atoms, 2×2×2 k-mesh): 28 to 33 min each on 32 vCPUs (Intel Xeon).", "r²SCAN single point (24 atoms, 24 k-points): 17 s on 4 vCPUs (AMD EPYC).", "r²SCAN ΔSCF core-level binding energy from a ground state and a spin-polarised core-hole run, 2 runs (72 atoms, 2×2×2 k-mesh): 72 s to 2.2 min each on 16 vCPUs (AMD EPYC).", "Together these used 34 vCPU-hours."]}}